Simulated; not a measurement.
{"material": "A free film of cubic (Fm-3m) ZrO2 with (111) faces, 5 layers of cations thick, at its crystal's own lattice, with 2 × (O replaced by 2 F) on each face of the cell", "series": ["A free film of cubic (Fm-3m) ZrO2 with (111) faces, 5 layers of cations thick, at its crystal's own lattice, with both faces ended alike. What changes is the ending.", "A free film of ZrO2 with faces that come from the fluorite cube's {111}, 5 layers of cations thick, at its crystal's own lattice, with 2 × (O replaced by 2 F) on each face of the cell. What changes is the phase and its face.", "A free film of a compound in the phase cubic (Fm-3m) with (111) faces, 5 layers of cations thick, at its crystal's own lattice, with 2 × (O replaced by 2 F) on each face of the cell. What changes is the compound."], "method": "Plane-wave PAW DFT in VASP 6.6.1, with static nuclei and a 600 eV cutoff, on a neutral periodic film of Zr20O36F8 with 14 Å of vacuum and a dipole correction. It was cut from the crystal's r²SCAN+rVV10 structure (indexed on a cell of 5.080, 5.080 and 5.080 Å at 90.0°, 90.0° and 90.0°), with a face of 7.184 × 7.184 Å at 60.0°. Energies are on a 1×2 k-mesh that is shifted off Γ. Levels are on a 2×2 one with Γ, which can miss a band's edge, and so are HSE06's energies, as differences from r²SCAN+rVV10's. One-shot HSE06 is HSE06's energy and levels on r²SCAN+rVV10's orbitals, without self-consistency. There is no vibrational energy, substrate or electrode. The learned potential PET-MAD, with an electrostatic term of ours, relaxed 519 arrangements of a face on 1 cut of the crystal, with the inside held, and then 96 whole films. It also relaxed 1 start made from the forms that like films take at another thickness or strain, in a smaller cell or in a like compound. With steps from PET-MAD, r²SCAN+rVV10 relaxed 5 structures, and this is the lowest. The others ended +0.00, +0.00, +2.17 and +2.17 eV from it. One that only DFT keeps may have little or no barrier against leaving its phase. No larger cell was searched, and no other phase unless this film or a like one fell into it. Every atom was free, with no symmetry. The other functionals' values are single points on that structure and on its crystal's. By our own marks, a film keeps its phase if at most a twentieth of its middle layers' bonds break, as few are new, and as vectors they lie within 0.11 Å of the crystal's on average. A bond that moves by over 1.2 Å counts as broken.", "known_errors": ["We have no measured energy for this sort of ending.", "The crystals' ionisation energies in HSE06, one-shot or self-consistent, against 9 from photoemission on oxides and GaN: 7% off on average (our mark is 10%), and 3 are too large in size; the changes between them are 71% off (mark 50%), and 24 of 27 go the right way. This missed our marks.", "A search with twice the effort, from another seed, found a lower form, by over 0.02 J/m², in 3 of 34 films with an ending or moved ions that keep their phase. The largest gain was 0.09 J/m², or 8% of their mean surface energy.", "The records give the forms so found, but a film with no such start may have missed as much.", "In PBEsol, Quantum ESPRESSO's energies for each area differ from VASP's by 1.1% on average, in 82 of our bare films.", "On average over the 319 of our bare ZrO2 films that had both, one-shot HSE06 differs from self-consistent HSE06 by 0.2% in the energy for each area, +0.05 eV (+0.6%) in the ionisation energy and +0.12 eV (+2.4%) in the gap."], "doubts": ["Some of these results are doubtful; see the notes after them."], "thickness_at_the_crystal's_density_nm": 1.47, "r²SCAN+rVV10_phase": "Of the 64 bonds that its middle has as cut, it has broken 0, and it has made 0 new. As vectors they lie 0.32 Å from the crystal's. The coordination there is 6.2. So it has left its phase, as it was cut. Of the compound's crystals that we calculated, each turned and strained to fit, the nearest to its middle is tetragonal (P4₂/nmc), with the atoms a root-mean-square 0.08 Å off, and the next is cubic P-43m (the rhombohedral R3m phase before any strain), at 0.20 Å.", "energies": {"about": "The film's energy over that of its crystal and the gases, for the area of its two faces, so it's their mean. The cell takes up 8 HF and gives off 4 H2O, as free molecules at 0 K.", "excess_energy_J_per_m2": {"r²SCAN+rVV10": -0.452, "r²SCAN": -0.703, "PBEsol": -0.51, "LDA": -0.323, "one-shot HSE06": -0.653}, "the_compound's_usual_phase": "monoclinic (P2₁/c)", "the_film's_energy_over_that_phase's_crystal_and_the_gases_meV_per_cation": {"r²SCAN+rVV10": 12.0, "r²SCAN": -28.4, "PBEsol": 0.9, "LDA": 4.8, "one-shot HSE06": -7.6}, "its_own_crystal's_part_of_that_meV_per_cation": {"r²SCAN+rVV10": 138.1, "r²SCAN": 167.6, "PBEsol": 143.3, "LDA": 94.9, "one-shot HSE06": 174.4}, "coverage": "4.47 × (O replaced by 2 F) per nm²", "energy_of_the_change_from_the_bare_film_eV": {"for": "each (O replaced by 2 F)", "r²SCAN+rVV10": -2.406, "r²SCAN": -2.427, "PBEsol": -2.136, "LDA": -2.212, "one-shot HSE06": -2.258, "methods_agree_on_the_sign": "yes"}}, "r²SCAN+rVV10_stress": {"about": "The film's stress beyond its crystal's, as the mean of its two faces. It's positive where a face would shrink, and x is along the cell's first axis.", "excess_stress_N_per_m": {"xx": 1.86, "yy": 1.86, "xy": 0.0}}, "levels_eV": {"the_top's_vacuum_over_the_bottom's": {"r²SCAN+rVV10": 0.0, "r²SCAN": 0.0, "PBEsol": 0.0, "LDA": 0.0}, "about_the_edges": "Against the vacuum beside each face. The film's own edges are its last filled and first empty levels, wherever in the film they lie.", "the_film's_own_edges": {"r²SCAN+rVV10": {"top": {"ionisation_energy": 9.27, "electron_affinity": 4.46}, "bottom": {"ionisation_energy": 9.27, "electron_affinity": 4.46}, "gap": 4.81}, "one-shot HSE06": {"top": {"ionisation_energy": 10.01, "electron_affinity": 3.97}, "bottom": {"ionisation_energy": 10.01, "electron_affinity": 3.97}, "gap": 6.04}}}, "r²SCAN+rVV10_structure": {"about": "Coordinations are Hoppe's effective ones, with their weighted bond lengths. An anion's charge is Bader's, with its hydrogens'. A face's anions are those down to 1.2 Å under its outer layer of cations.", "space_group_within_0.05_A": "P2_1/m", "its_cut_leaves_two_like_faces": true, "the_crystal": {"coordination": 8.0, "bond_A": 2.2, "bader_charge_e": 2.72, "anions": ["8 O on 4 cations at 2.20 Å, -1.36 e"]}, "layers_of_cations_from_the_top": {"coordination": [5.5, 6.1, 6.2, 6.1, 5.5], "bond_A": [2.087, 2.134, 2.139, 2.134, 2.087], "bader_charge_e": [2.7, 2.68, 2.68, 2.68, 2.7]}, "spacings_between_them_A": [3.107, 3.056, 3.056, 3.107], "their_changes_from_the_crystal's_percent": [5.9, 4.2, 4.2, 5.9], "each_face's_anions_and_any_foreign_ones_inside": {"top": ["2 F on 1 cation at 1.89 Å, -0.66 e", "2 F on 3 cations at 2.32 Å, -0.78 e", "4 O on 3 cations at 2.12 Å, -1.31 e", "2 O on 4 cations at 2.26 Å, -1.35 e"], "bottom": ["2 F on 1 cation at 1.89 Å, -0.66 e", "2 F on 3 cations at 2.32 Å, -0.78 e", "4 O on 3 cations at 2.12 Å, -1.31 e", "2 O on 4 cations at 2.26 Å, -1.35 e"]}, "cell_A": [[7.184, 0.0, 0.0], [3.592, 6.221, 0.0], [0.0, 0.0, 30.5]], "fractional_positions": {"F": "0.4855 0.5301 0.7701; 0.9855 0.5301 0.7701; 0.1137 0.7736 0.7318; 0.6137 0.7736 0.7318; 0.7196 0.0617 0.2682; 0.2196 0.0617 0.2682; 0.3478 0.3051 0.2299; 0.8478 0.3051 0.2299", "O": "0.1613 0.1784 0.7176; 0.6613 0.1784 0.7176; 0.2909 0.4191 0.6841; 0.7909 0.4191 0.6841; 0.3370 0.8270 0.6712; 0.8370 0.8270 0.6712; 0.9657 0.0696 0.6305; 0.4657 0.0696 0.6305; 0.5058 0.4892 0.6176; 0.0058 0.4892 0.6176; 0.6387 0.7235 0.5815; 0.1387 0.7235 0.5815; 0.1797 0.1416 0.5699; 0.6797 0.1416 0.5699; 0.3109 0.3791 0.5301; 0.8109 0.3791 0.5301; 0.8499 0.8011 0.5187; 0.3499 0.8011 0.5187; 0.9833 0.0342 0.4813; 0.4833 0.0342 0.4813; 0.5224 0.4561 0.4699; 0.0224 0.4561 0.4699; 0.1536 0.6937 0.4301; 0.6536 0.6937 0.4301; 0.1945 0.1118 0.4185; 0.6945 0.1118 0.4185; 0.8274 0.3461 0.3824; 0.3274 0.3461 0.3824; 0.3676 0.7657 0.3695; 0.8676 0.7657 0.3695; 0.4963 0.0083 0.3288; 0.9963 0.0083 0.3288; 0.5423 0.4162 0.3159; 0.0423 0.4162 0.3159; 0.1719 0.6569 0.2824; 0.6719 0.6569 0.2824", "Zr": "0.9836 0.5338 0.7082; 0.4836 0.5338 0.7082; 0.9708 0.0595 0.6960; 0.4708 0.0595 0.6960; 0.3273 0.8462 0.6038; 0.8273 0.8462 0.6038; 0.3181 0.3647 0.5966; 0.8181 0.3646 0.5966; 0.6705 0.1598 0.5029; 0.1705 0.1598 0.5029; 0.6626 0.6755 0.4971; 0.1626 0.6755 0.4971; 0.0151 0.4706 0.4034; 0.5151 0.4706 0.4034; 0.0059 0.9890 0.3962; 0.5059 0.9890 0.3962; 0.3625 0.7758 0.3040; 0.8625 0.7757 0.3040; 0.3496 0.3015 0.2918; 0.8496 0.3015 0.2918"}}, "notes_on_the_results": {"doubts": ["This film has left the phase that it was cut from, so its values are those of what it became, and its energy for each area isn't that phase's surface energy. ", "The bare film keeps this phase only while its symmetry is held, and the ending's energy counts from that held film."]}, "run_times": ["a crystal's r²SCAN+rVV10 relaxation in VASP, with steps from PET-MAD, 2 runs (12 atoms): 330 to 446 s each on 8 vCPUs (Intel Xeon).", "a search of the faces with the learned potential PET-MAD, 5 runs (60 to 64 atoms): 364 to 538 s each on 16 vCPUs (AMD EPYC, Intel Xeon).", "a film's r²SCAN+rVV10 relaxation in VASP, with steps from PET-MAD, 11 runs (60 to 64 atoms): 541 to 2,723 s each on 16 vCPUs (AMD EPYC, Intel Xeon).", "relaxations with the learned potential PET-MAD, 4 runs (60 to 64 atoms): 70 to 90 s each on 8 vCPUs (AMD EPYC, Intel Xeon).", "a film's single points in VASP, in r²SCAN+rVV10, r²SCAN, PBEsol and the LDA, with Bader's charges by critic2, 2 runs (60 to 64 atoms): 847 to 1,411 s each on 16 vCPUs (AMD EPYC, Intel Xeon).", "a film's one-shot HSE06 single point in VASP, after one in r²SCAN+rVV10, 2 runs (60 to 64 atoms): 1,046 to 1,896 s each on 16 vCPUs (AMD EPYC, Intel Xeon).", "a crystal's single points in VASP, in r²SCAN+rVV10, r²SCAN, PBEsol and the LDA, with Bader's charges by critic2, 2 runs (12 atoms): 271 to 314 s each on 8 vCPUs (AMD EPYC).", "a crystal's one-shot HSE06 single point in VASP, after one in r²SCAN+rVV10, 3 runs (12 atoms): 185 to 311 s each on 8 vCPUs (AMD EPYC).", "a crystal's r²SCAN+rVV10 relaxation in VASP, with steps from PET-MAD, 10 runs (12 to 24 atoms): 274 to 1,537 s each on 16 vCPUs (AMD EPYC, Intel Xeon).", "a crystal's single points in VASP, in r²SCAN+rVV10, r²SCAN, PBEsol and the LDA, with Bader's charges by critic2 (12 atoms): 179 s on 16 vCPUs (AMD EPYC).", "a molecule's r²SCAN+rVV10 relaxation in VASP, and its single points in the other functionals, 2 runs (2 to 3 atoms): 457 to 496 s each on 16 vCPUs (AMD EPYC)."]}